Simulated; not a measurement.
{"material": "amorphous SiO₂/largely crystalline HfO₂ with an oxide layer of 75% Sn and 25% Nd", "family": "dipole layers between amorphous silica and largely crystalline hafnia", "design": {"dopant": "Sn", "codopant": "Nd", "share": 25}, "added_cations_1e14_per_cm2": {"Nd": 1.81, "Sn": 5.44}, "method": "Learned potentials made this structure. NEP89 quenched the two films, and PET-MAD relaxed them, and then, with every mass set to 25 u, melted the middle of the stack at 5000 K, held it at 3200 K for 4.5 ps, cooled it to 1400 K in 9 ps and then to 100 K, and relaxed it. r²SCAN in our DFT code at 500 eV (PAW, Γ point, dipole correction) then relaxed it for up to 12 steps, towards 0.12 eV/Å. Atoms tagged 0 stayed where the potentials put them, and those tagged 2 moved as one body. The undoped stacks' and crystalline oxides' values were calculated beforehand in our DFT code, with the same PAW files. A threshold shift is the vacuum step of a blank, which is the same stack with a layer of HfO₂, less this stack's. The learned potential is poor for open 4f shells, so it melted La in place of Nd, and only the DFT relaxation tells the two apart. There Nd is trivalent, with its 4f electrons held in the core, so their levels are left out of the gap.", "check_against_measurements": "This method missed its check: for six elements, differences between mean shifts were 0.32 V off, where 0.25 was allowed and predicting no change gives 0.44. That supports a large change's direction, and not its size. The other quantities are unchecked. No measured shift was compared for Nd. No measured shift was compared for Sn.", "limits": "There is no silicon channel, gate metal or fixed charge, and the layer was put at the interface by hand. The potentials have no explicit long-range electrostatics. PET-MAD's energies favour large dipoles more than r²SCAN's do, so it probably exaggerates differences between layers. The slab's free faces can set its gap. The melt's height is fixed by an assumed volume for each oxide, which the added thickness mostly repeats.", "note": "This is one small glass. Its step scatters from glass to glass by 0.6 to 1.2 V, depending on the layer, so only the mean of many is a prediction. A state's shares are as our DFT code divides it among the atoms, and another division would give other shares.", "caution": "Some of these results are doubtful; see the notes after them.", "zero_of_the_shifts": "The blank only adds HfO₂ to HfO₂, which should shift nothing, yet its vacuum step lies 0.26 ± 0.05 V from that of the stack with no layer, for an unknown cause. So the zero of these shifts is unsure by about that much, and those from the blank were mostly more negative than the measured ones. This layer's mean shift is negative from the blank and positive from the stack with no layer, so the calculation doesn't show which way it moves a threshold.", "threshold_shift_of_all_cells_V": {"mean": -0.174, "standard_error": 0.07, "cells": 122, "mean_from_the_stack_with_no_layer": 0.072}, "r2SCAN": {"vacuum_step_hafnia_less_silica_eV": -1.81, "slab_gap_eV": 2.757, "highest_filled_state_shares": {"O": 0.96, "Si": 0.0, "Hf": 0.02, "Sn": 0.02, "Nd": 0.01}, "lowest_empty_state_shares": {"O": 0.57, "Si": 0.0, "Hf": 0.05, "Sn": 0.37, "Nd": 0.0}, "threshold_shift_V": 0.926, "largest_force_left_eV_per_angstrom": 0.114, "dopants": {"Nd": {"effective_coordination_number": 6.05, "oxygen_bond_angstrom": 2.395, "share_of_its_oxygens_on_Si": 0.0, "share_of_its_oxygens_on_Hf": 0.75}, "Sn": {"effective_coordination_number": 4.74, "oxygen_bond_angstrom": 2.028, "share_of_its_oxygens_on_Si": 0.1, "share_of_its_oxygens_on_Hf": 0.55}}, "Si_O_Si_bridges": 48, "oxygens_on_one_Si": 1, "O_O_bonds": 0}, "structure_from_the_learned_potentials": {"cell_angstrom": [10.5, 10.5, 29.0], "elements": "O Si O O O O Si O O O Si O O Si O O Si Si Si O O Si O O O Si Si O Si O O O Si O O Si Si O O Si O Si O Si O O O O Si Si O O Si O O Si O O Si O O O O O O O Si O O O Si O O O Hf O O O O O Hf O O Hf O O Hf O O O Hf O O O Hf O O O Hf O Hf O O O O O O O O O O O Hf O O Hf Hf Hf O O Hf O O Hf Hf Hf Hf Hf Hf Hf O O O Hf Hf Hf O O O O O O Hf O O Sn Sn O Sn Sn Nd O Sn O O O O O Nd O O O O O O Sn O", "tags": "01001000101100110111010010110011010010011000100000010010000101110110111111221222111211221221211221211122211212222211212222212122211111112111121211111111111111111111111", "positions_angstrom": [[7.891, 5.193, 6.148], [9.33, 1.831, 10.219], [6.822, 0.282, 7.878], [1.609, 0.13, 7.829], [1.908, 1.486, 10.094], [0.536, 1.276, 5.707], [8.693, 3.921, 6.812], [8.406, 7.182, 7.85], [2.608, 6.82, 12.026], [0.491, 7.145, 7.742], [8.826, 4.705, 9.918], [7.81, 1.725, 9.694], [2.058, 3.404, 5.198], [9.74, 7.282, 8.788], [9.704, 6.099, 9.932], [7.071, 8.927, 9.739], [4.563, 2.6, 8.087], [2.385, 8.224, 11.141], [3.274, 5.116, 11.59], [7.315, 5.051, 10.393], [5.439, 8.671, 7.582], [9.938, 9.402, 10.987], [3.94, 5.146, 5.06], [1.858, 6.798, 5.469], [2.938, 5.399, 9.948], [4.308, 0.776, 5.758], [6.022, 5.978, 10.735], [2.684, 3.429, 15.715], [6.03, 9.64, 8.732], [7.02, 7.79, 5.675], [6.066, 9.827, 11.994], [4.054, 1.232, 11.698], [7.302, 1.797, 8.144], [9.831, 8.744, 9.496], [4.41, 7.724, 5.314], [0.564, 7.515, 6.146], [7.099, 8.716, 11.354], [9.622, 7.086, 5.518], [4.414, 2.258, 5.01], [3.163, 2.252, 10.796], [9.786, 0.543, 11.122], [1.221, 1.483, 8.631], [6.127, 2.892, 8.185], [3.434, 6.524, 5.796], [4.918, 5.147, 11.555], [3.928, 3.719, 7.132], [5.436, 10.142, 5.401], [4.317, 1.161, 7.35], [8.194, 6.815, 6.269], [3.628, 3.622, 5.544], [8.135, 2.38, 6.86], [3.164, 3.497, 20.259], [0.884, 2.815, 6.128], [3.536, 6.479, 7.406], [10.14, 1.576, 8.848], [1.424, 10.497, 6.207], [8.848, 4.271, 8.373], [2.868, 0.084, 5.47], [5.616, 8.594, 5.965], [9.465, 3.402, 10.73], [0.703, 9.109, 5.888], [6.563, 7.22, 11.645], [2.709, 3.542, 11.622], [4.861, 10.23, 9.699], [10.112, 3.799, 6.039], [4.057, 2.736, 9.57], [3.61, 6.566, 9.03], [1.507, 2.741, 7.644], [5.21, 6.583, 9.442], [8.646, 8.867, 11.84], [4.64, 10.265, 11.317], [2.8, 7.904, 9.599], [1.21, 8.83, 18.201], [10.092, 8.628, 20.197], [10.137, 0.626, 22.461], [8.39, 10.009, 22.174], [10.131, 0.829, 20.402], [6.638, 9.687, 23.986], [8.388, 7.286, 21.982], [8.385, 2.036, 21.975], [9.99, 4.779, 18.76], [4.922, 2.017, 14.718], [3.88, 5.812, 15.867], [4.887, 8.54, 23.563], [10.174, 6.088, 20.372], [4.949, 0.478, 18.309], [1.386, 8.542, 23.567], [1.386, 4.763, 22.177], [5.067, 6.254, 18.292], [4.886, 10.01, 22.171], [8.386, 3.287, 23.561], [5.978, 4.81, 14.124], [8.388, 4.761, 22.174], [8.521, 4.103, 17.071], [8.3, 7.623, 19.863], [3.138, 1.995, 23.93], [3.142, 7.246, 23.939], [5.522, 3.619, 18.554], [6.637, 5.875, 22.465], [3.113, 0.818, 20.291], [4.681, 2.185, 19.677], [9.129, 6.225, 14.849], [4.885, 4.762, 22.175], [6.634, 7.247, 23.934], [6.636, 1.995, 23.928], [0.985, 6.141, 18.167], [3.209, 5.036, 13.379], [4.883, 7.287, 21.979], [3.076, 6.222, 20.189], [4.885, 2.036, 21.974], [10.133, 1.994, 23.933], [1.386, 10.011, 22.174], [3.136, 0.626, 22.459], [1.384, 7.289, 21.984], [6.518, 8.745, 19.596], [8.572, 2.232, 20.002], [8.388, 8.539, 23.565], [1.768, 1.954, 16.641], [3.136, 9.688, 23.987], [1.383, 2.038, 21.977], [4.885, 3.287, 23.56], [10.138, 9.686, 23.99], [10.134, 7.244, 23.943], [1.349, 7.415, 19.823], [10.136, 5.877, 22.468], [1.602, 2.351, 19.84], [1.385, 3.289, 23.563], [6.639, 0.624, 22.459], [3.136, 5.877, 22.467], [10.204, 10.085, 18.814], [3.036, 8.738, 20.101], [10.337, 3.354, 20.183], [6.728, 1.148, 20.098], [6.812, 5.154, 18.372], [4.712, 7.542, 19.81], [6.953, 10.343, 18.292], [6.636, 4.435, 23.988], [6.679, 6.226, 20.26], [6.722, 6.124, 16.463], [8.063, 4.031, 19.524], [8.753, 1.142, 18.265], [10.136, 4.434, 23.99], [3.014, 10.052, 18.512], [3.135, 4.435, 23.99], [4.498, 8.123, 14.626], [3.021, 6.878, 14.204], [7.713, 4.937, 15.047], [6.887, 1.248, 16.67], [8.643, 2.192, 16.282], [5.157, 7.459, 16.405], [3.132, 4.784, 18.013], [3.048, 0.283, 16.384], [4.328, 3.935, 14.696], [1.282, 0.809, 18.396], [1.382, 7.46, 15.0], [4.05, 8.385, 17.882], [3.2, 2.315, 18.156], [8.623, 6.38, 18.339], [10.191, 7.421, 16.315], [0.942, 3.453, 17.97], [3.49, 9.222, 11.767], [6.109, 9.362, 16.508], [10.432, 1.408, 16.022], [8.243, 3.073, 14.582], [0.916, 8.868, 11.463], [5.03, 0.585, 16.041], [8.605, 9.057, 18.088]]}, "structure_after_r2SCAN": {"cell_angstrom": [10.5, 10.5, 29.0], "elements": "O Si O O O O Si O O O Si O O Si O O Si Si Si O O Si O O O Si Si O Si O O O Si O O Si Si O O Si O Si O Si O O O O Si Si O O Si O O Si O O Si O O O O O O O Si O O O Si O O O Hf O O O O O Hf O O Hf O O Hf O O O Hf O O O Hf O O O Hf O Hf O O O O O O O O O O O Hf O O Hf Hf Hf O O Hf O O Hf Hf Hf Hf Hf Hf Hf O O O Hf Hf Hf O O O O O O Hf O O Sn Sn O Sn Sn Nd O Sn O O O O O Nd O O O O O O Sn O", "tags": "01001000101100110111010010110011010010011000100000010010000101110110111111221222111211221221211221211122211212222211212222212122211111112111121211111111111111111111111", "positions_angstrom": [[7.891, 5.193, 6.148], [9.325, 1.834, 10.221], [6.822, 0.282, 7.878], [1.609, 0.13, 7.829], [1.903, 1.476, 10.096], [0.536, 1.276, 5.707], [8.693, 3.921, 6.812], [8.406, 7.182, 7.85], [2.584, 6.801, 12.016], [0.491, 7.145, 7.742], [8.824, 4.706, 9.917], [7.809, 1.732, 9.692], [2.058, 3.404, 5.198], [9.74, 7.282, 8.788], [9.701, 6.103, 9.932], [7.065, 8.92, 9.741], [4.563, 2.6, 8.087], [2.375, 8.205, 11.13], [3.262, 5.101, 11.58], [7.309, 5.042, 10.391], [5.439, 8.671, 7.582], [9.927, 9.396, 10.979], [3.94, 5.146, 5.06], [1.858, 6.798, 5.469], [2.934, 5.376, 9.941], [4.308, 0.776, 5.758], [6.014, 5.965, 10.737], [2.61, 3.419, 15.715], [6.03, 9.64, 8.732], [7.02, 7.79, 5.675], [6.054, 9.809, 11.994], [4.048, 1.211, 11.699], [7.302, 1.797, 8.144], [9.814, 8.749, 9.488], [4.41, 7.724, 5.314], [0.564, 7.515, 6.146], [7.09, 8.703, 11.352], [9.622, 7.086, 5.518], [4.414, 2.258, 5.01], [3.162, 2.233, 10.792], [9.769, 0.534, 11.122], [1.221, 1.483, 8.631], [6.127, 2.892, 8.185], [3.434, 6.524, 5.796], [4.91, 5.142, 11.57], [3.928, 3.719, 7.132], [5.436, 10.142, 5.401], [4.317, 1.161, 7.35], [8.194, 6.815, 6.269], [3.628, 3.622, 5.544], [8.135, 2.38, 6.86], [3.099, 3.443, 20.196], [0.884, 2.815, 6.128], [3.536, 6.479, 7.406], [10.14, 1.578, 8.854], [1.424, 10.497, 6.207], [8.848, 4.271, 8.373], [2.868, 0.084, 5.47], [5.616, 8.594, 5.965], [9.463, 3.404, 10.732], [0.703, 9.109, 5.888], [6.559, 7.207, 11.648], [2.706, 3.524, 11.615], [4.854, 10.218, 9.696], [10.112, 3.799, 6.039], [4.056, 2.72, 9.57], [3.605, 6.547, 9.026], [1.507, 2.741, 7.644], [5.202, 6.565, 9.445], [8.639, 8.853, 11.842], [4.631, 10.247, 11.31], [2.791, 7.882, 9.594], [1.145, 8.758, 18.129], [10.037, 8.568, 20.123], [10.088, 0.554, 22.386], [8.34, 9.938, 22.099], [10.071, 0.762, 20.321], [6.588, 9.616, 23.911], [8.339, 7.215, 21.907], [8.335, 1.965, 21.9], [9.93, 4.697, 18.72], [4.802, 1.966, 14.696], [3.778, 5.764, 15.868], [4.837, 8.469, 23.488], [10.129, 6.024, 20.297], [4.883, 0.434, 18.237], [1.336, 8.47, 23.492], [1.336, 4.692, 22.102], [4.986, 6.173, 18.251], [4.837, 9.939, 22.096], [8.336, 3.216, 23.486], [5.927, 4.704, 14.17], [8.338, 4.69, 22.1], [8.409, 4.012, 16.998], [8.25, 7.547, 19.788], [3.088, 1.923, 23.855], [3.092, 7.175, 23.864], [5.441, 3.557, 18.468], [6.587, 5.804, 22.39], [3.062, 0.756, 20.215], [4.62, 2.126, 19.609], [9.096, 6.149, 14.871], [4.835, 4.691, 22.1], [6.584, 7.176, 23.859], [6.586, 1.924, 23.853], [0.935, 6.071, 18.081], [3.165, 5.01, 13.368], [4.833, 7.216, 21.904], [3.007, 6.149, 20.102], [4.835, 1.965, 21.9], [10.084, 1.922, 23.858], [1.336, 9.94, 22.099], [3.087, 0.554, 22.384], [1.334, 7.218, 21.909], [6.462, 8.67, 19.522], [8.504, 2.153, 19.926], [8.338, 8.468, 23.49], [1.701, 1.903, 16.589], [3.086, 9.616, 23.912], [1.334, 1.967, 21.902], [4.836, 3.216, 23.485], [10.089, 9.615, 23.915], [10.084, 7.173, 23.868], [1.298, 7.349, 19.751], [10.086, 5.806, 22.393], [1.539, 2.288, 19.783], [1.335, 3.218, 23.488], [6.589, 0.553, 22.384], [3.086, 5.806, 22.392], [10.143, 10.023, 18.743], [2.97, 8.677, 20.054], [10.262, 3.286, 20.139], [6.666, 1.072, 20.026], [6.741, 5.082, 18.313], [4.647, 7.474, 19.749], [6.889, 10.254, 18.208], [6.586, 4.364, 23.913], [6.638, 6.154, 20.186], [6.651, 6.071, 16.431], [8.008, 3.955, 19.45], [8.673, 1.063, 18.185], [10.086, 4.363, 23.916], [2.949, 9.986, 18.452], [3.085, 4.364, 23.915], [4.412, 8.06, 14.605], [2.932, 6.837, 14.195], [7.683, 4.871, 15.042], [6.829, 1.157, 16.562], [8.563, 2.116, 16.187], [5.079, 7.38, 16.373], [3.064, 4.697, 17.994], [2.97, 0.221, 16.34], [4.24, 3.894, 14.682], [1.225, 0.749, 18.335], [1.306, 7.481, 14.94], [3.976, 8.311, 17.842], [3.136, 2.274, 18.099], [8.588, 6.306, 18.264], [10.175, 7.323, 16.343], [0.886, 3.392, 17.933], [3.481, 9.2, 11.754], [6.013, 9.292, 16.469], [10.364, 1.373, 15.977], [8.236, 3.033, 14.499], [0.906, 8.854, 11.447], [4.943, 0.526, 16.001], [8.555, 8.972, 18.006]]}, "notes_on_the_results": {"known_limit": "Where our DFT code holds a lanthanide's 4f shell in the core, it uses pslibrary's PAW files with an added f projector. That projector was set by agreement with VASP, so a repeat in VASP isn't wholly independent. "}, "run_times": ["melt and quench of 2 cells with the learned potential PET-MAD, 64 runs (167 atoms): 2,183 to 5,127 s each on 4 vCPUs (AMD EPYC, Intel Xeon).", "r²SCAN relaxation in our DFT code, 128 runs (167 atoms): 126 to 1,354 s each on 16 vCPUs (AMD EPYC, Intel Xeon).", "HSE06 single point in our DFT code, 3 runs (167 atoms): 932 to 1,155 s each on 16 vCPUs (Intel Xeon)."]}